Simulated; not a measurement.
{"formula": "La5AgGa2", "space_group": "I4/mcm", "property": "Bader charges", "method": {"name": "r²SCAN, with Bader's analysis of the density", "program": "our DFT code", "known_error": "In our tests on over 100 crystals, our DFT code's and VASP's mean charges of an element differed by 0.01 e in the median, and by about 0.3 e at most, in perchlorates, where our DFT code's match a calculation with all the electrons."}, "notes": ["A Bader charge is not an oxidation state: in a salt it's usually smaller, and in an alloy it also counts how the atoms share the space.", "Our own script averages the atoms' charges, and gives any maximum of the density on a bond between two like atoms of a non-metal or metalloid to those atoms.", "Electrons between the atoms, as in an electride, count as an atom's unless the density has a maximum there."], "caution": "The crystal's structure or ground state is in some doubt; see the notes after the results.", "structure": {"cell": {"a": 7.912, "c": 15.572}, "sites": [["La", "4c", 0, 0, 0], ["La", "16l", 0.1739, 0.6739, 0.147], ["Ag", "4a", 0, 0, 0.25], ["Ga", "8h", 0.3855, 0.8855, 0]], "relaxed_in": "r²SCAN", "starting_structure": "a calculated one from the Alexandria database"}, "values": {"mean_charges_e": {"La": 0.95, "Ag": -1.81, "Ga": -1.48}, "mean_basin_volumes_Å3": {"La": 29.4, "Ag": 36.9, "Ga": 29.8}}, "ground_state": {"method": "r²SCAN", "program": "our DFT code", "energy_above_hull_meV_per_atom": 41, "magnetic_order": "ferromagnetic", "kind_of_order_is_decided_in_this_method": false}, "notes_on_the_results": {"notes": ["The remaining notes are on the crystal's structure and ground state.", "Started from a learned potential's guess instead, DFT relaxes the crystal into another form, with space group I4/mcm and 29.42 Å³ per atom, which is 45 meV per atom lower, and which the energy above the hull doesn't count.", "The magnetic order is undecided, since a rougher run with opposed spins, which are slight within the atomic spheres, ended near or below parallel spins and wasn't followed up. DFT often gives a metal weak moments that the real one lacks, so this one's may not be real."]}, "run_times": {"this_property": ["Our DFT code, r²SCAN single point with Bader charges (16 atoms, 200 k-points, spin-polarised): 53 s on 16 vCPUs (AMD EPYC)."]}}